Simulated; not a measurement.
{"formula": "LaRh2SnP", "space_group": "P4/nmm", "property": "plasma frequency and Fermi velocity", "method": {"name": "r²SCAN", "program": "The DFT code and BoltzTraP2 26.3.1", "known_error": "In our tests on 28 metals, its plasma frequencies missed the measured ones by 13% in the median and were mostly too high, most of all in the magnets Fe and FeSn, at 1.7 and 2.6 times the measured."}, "notes": ["BoltzTraP2 interpolated the bands from 693 irreducible k-points. The sums over the Fermi surface are at 300 K, without spin–orbit coupling. The plasma frequency is Drude's, unscreened. All electrons are taken to have one mean free path λ, which isn't calculated. Correlations that make electrons heavier are left out."], "structure": {"origin_choice": 2, "cell": {"a": 4.182, "c": 10.822}, "sites": [["La", "2c", 0.25, 0.25, 0.2325], ["Rh", "2a", 0.75, 0.25, 0], ["Rh", "2c", 0.25, 0.25, 0.6661], ["Sn", "2b", 0.75, 0.25, 0.5], ["P", "2c", 0.25, 0.25, 0.8783]], "relaxed_in": "r²SCAN", "starting_structure": "a calculated one from the Open Quantum Materials Database"}, "values": {"plasma_frequency_eV": 3.76, "rms_fermi_velocity_1e5_m_per_s": 4.39, "resistivity_times_mean_free_path_1e-16_ohm_m2": 16.0, "lowest_plasma_frequency_eV": 3.18, "highest_plasma_frequency_eV": 4.01, "resistivity_times_mean_free_path_along_best_axis_1e-16_ohm_m2": 13.8, "resistivity_times_mean_free_path_along_worst_axis_1e-16_ohm_m2": 23.6}, "ground_state": {"method": "r²SCAN", "program": "dft", "energy_above_hull_meV_per_atom": 20, "magnetic_order": "none"}, "notes_on_the_results": {"notes": ["The plasma frequency is 4.01 eV in the ab plane and 3.18 along c, with a root mean square of 3.76. On their own k-mesh, these sums have 0.53 states per eV and atom at the Fermi level.", "The resistivity times λ is 13.8 × 10⁻¹⁶ Ω m² in the ab plane and 23.6 along c, with a harmonic mean of 16.0."]}, "run_times": {"this_property": ["r²SCAN single point with band energies (10 atoms, 256 k-points, bands at 50 k-points): 16 s on 4 vCPUs (AMD EPYC).", "r²SCAN single point with band energies, 6 runs (10 atoms, 256 k-points): from 9 s (bands at 115 k-points) to 20 s (bands at 693 k-points) on 16 vCPUs (AMD EPYC), summing to 81 s.", "BoltzTraP2, band interpolation and Boltzmann transport, 4 runs (10 atoms, 8 bands): from 5 s (50 irreducible k-points) to 8 s (693 irreducible k-points) on 4 vCPUs (AMD EPYC), summing to 23 s.", "Together these used 24 vCPU-minutes."]}}